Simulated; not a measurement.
{"formula": "CaBi2Ta2O9", "space_group": "Cmc2_1", "property": "point defect", "of": {"defect": "O vacancy", "site": ["O", "4a", 0, 0.3274, 0.4297]}, "method": {"name": "r²SCAN supercell at one k-point, searched from several starting structures in PBEsol, corrected for its size, and set against HSE06's band edges", "program": "VASP 6.6.1, with our DFT code for the band edges and the permittivity, and pydefect 0.10.1 for the correction", "known_error": "Seven anion vacancies' levels were 0.6 eV from measured ones on average; formation energies were 0.5 eV off for Schottky and Frenkel pairs, nearly all in halides, and a like calculation of neutral oxygen vacancies was 0.8 eV off."}, "notes": ["Charges from +2 to 0 were calculated, in a supercell of 112 atoms whose images lie 11.0 Å apart. There, at one mean-value k-point, away from Γ, VASP relaxed eight defect structures with PBEsol, and then, with r²SCAN, the best at each charge that the defect held. A relaxation stops, often at its first step in the second functional, once it is predicted to gain under 4 meV more in the first or 8 meV in the second, and that gain is counted. One that runs out of steps may have up to 50 meV left. The size correction (after Kumagai and Oba) uses a static permittivity of 55 to 68 by axis. Of three sites it is on the one that is lowest at a charge of +2, by 0.01 and 0.72 eV in PBEsol. Its other charges were started only there, and on another site its levels may differ. Of the five sites that O has, only three were calculated.", "In such a compound of Bi and Ta, HSE06's gap may be too wide as well as too narrow, and the levels' depths err with it. The edges' error also passes into the formation energies of charged states, and of those with a shallow or localised carrier.", "The remaining notes are on the crystal's structure and ground state.", "With spin–orbit coupling a gap in r²SCAN is usually too narrow, so it needn't be nearer the real one than the gap without."], "caution": "Some of these results are doubtful; see the notes after them.", "structure": {"cell": {"a": 25.101, "b": 5.435, "c": 5.491}, "sites": [["Ca", "4a", 0, 0.2447, 0], ["Bi", "8b", 0.1989, 0.2213, 0.0418], ["Ta", "8b", 0.0815, 0.2525, 0.4659], ["O", "4a", 0, 0.3274, 0.4297], ["O", "8b", 0.0615, 0.0371, 0.7342], ["O", "8b", 0.0858, 0.4483, 0.1515], ["O", "8b", 0.1543, 0.1722, 0.4522], ["O", "8b", 0.251, 0.484, 0.2635]], "relaxed_in": "r²SCAN", "starting_structure": "a measured one from the Crystallography Open Database"}, "values": {"host_band_gap_eV": 4.25, "stable_charges": [2, 1, 0], "further_charges_may_be_stable": true, "transition_levels": [{"charges": "+2/+1", "above_valence_band_eV": 3.69, "below_conduction_band_eV": 0.56}, {"charges": "+1/0", "above_valence_band_eV": 4.02, "below_conduction_band_eV": 0.23}], "formation_energy_with_fermi_level_at_valence_band_top_eV": {"+2": -3.43, "+1": 0.26, "0": 4.29}, "formation_energy_with_fermi_level_in_mid_gap_eV": 0.82, "growth_for_these_energies": {"favours_the_defect": "most", "chemical_potentials_from_elements_at_0_K_eV": {"O": -2.29}, "in_equilibrium_with": ["elemental Bi", "solid CaTa₂O₆ from the Materials Project"]}, "opposite_growth": {"chemical_potentials_from_elements_at_0_K_eV": {"O": -1.1}, "in_equilibrium_with": ["O₂ gas at 1000 K and 1 bar"], "adds_to_formation_energy_eV": 1.19}, "unpaired_electrons": {"+2": 0, "+1": 1, "0": 0}, "capture_of_a_carrier": {"charge_before": 1, "captures": "hole", "zero_phonon_line_eV": 3.69, "relaxation_energy_eV": 1.16, "mean_phonon_energy_meV": 57, "huang_rhys_factor": 20.5, "classical_barrier_to_nonradiative_capture_eV": 1.37, "emission_peak_if_radiative_eV": 2.53, "emission_width_at_300_K_eV": 0.68}}, "ground_state": {"method": "r²SCAN", "program": "our DFT code", "energy_above_hull_meV_per_atom": 0, "magnetic_order": "none"}, "notes_on_the_results": {"notes": ["Aligned by the mean electrostatic potential, HSE06's valence-band top lies 0.54 eV below r²SCAN's, and its conduction-band bottom 0.28 eV above r²SCAN's, whose gap is 3.43 eV with the supercell's settings. These values leave out spin–orbit coupling, which narrows the ground state's gap by 0.15 eV. Unless it is said below, a deep level stays put while those edges move, so its depth changes by that edge's shift.", "At a charge of +2, its 2 nearest Ta (at first 2.10 Å away) move about 0.2 Å outwards, and its 2 nearest Ca (at first 2.36 to 2.40 Å away) move about 0.15 Å outwards. At a charge of +1, with one unpaired electron and 54% of the atoms' spin on two Ta, one Ca and two O, its 2 nearest Ta (at first 2.10 Å away) move about 0.1 Å outwards, and its 2 nearest Ca (at first 2.36 to 2.40 Å away) move about 0.05 Å outwards. At a charge of 0, its 2 nearest Ta (at first 2.10 Å away) move by under 0.05 Å on average, and its 2 nearest Ca (at first 2.36 to 2.40 Å away) move by under 0.05 Å on average.", "At a charge of +1 the defect can capture a hole from the valence-band top, which frees 3.69 eV. The atoms then move, by 3.4 amu^½ Å in mass-weighted distance, and give 1.16 eV to phonons, so the emission peaks at 2.53 eV. Of that relaxation, 0.30 eV is the correction for the cell's size, mostly for the ions' polarisation beyond it. The motion and its forces are only those within the cell. By the forces that set off that motion, the phonons' mean energy is 57 meV, and so the Huang–Rhys factor is 20. That makes the band 0.61 eV wide at half its height in the cold, and 0.68 eV at 300 K. The two states' parabolas cross 1.4 eV up, which is the classical barrier to capture without light. Any error in HSE06's gap passes into these energies. Stiff modes rule the phonons' mean energy, so the Huang–Rhys factor is a lower bound. The hole is taken from its band's edge, though by this method it first traps itself in this crystal, by 0.53 eV, which would lower the zero-phonon line by as much. In our tests in GaN, this method's emission peaks were 0.15 to 0.9 eV too low.", "No run was made at a negative charge, since the search stops where PBEsol shows no level of the defect's own for more electrons, so such a state isn't ruled out.", "O₂ is taken as no richer than at 1000 K and 1 bar, and all else is at 0 K. With the Fermi level less than 1.71 eV above the valence-band top its energy is below zero, so it would form until it had pushed the Fermi level back.", "The remaining notes are on the crystal's structure and ground state.", "Learned potentials relaxed some other structures of this formula and put them higher, and DFT didn't calculate them, so one may still be lower.", "Without spin–orbit coupling, a wide gap in r²SCAN of an oxide of Bi is typically within about 10% of the measured edge of absorption."]}, "run_times": {"this_property": ["Our DFT code, r²SCAN single point (28 atoms, 36 k-points): 22 s on 4 vCPUs (AMD EPYC).", "Our DFT code, HSE06 single point with band energies (28 atoms, 20 k-points, bands at 2 k-points): 2.3 min on 16 vCPUs (AMD EPYC).", "Our DFT code, r²SCAN single point with band energies (28 atoms, 72 k-points, bands at 4 k-points): 21 s on 16 vCPUs (AMD EPYC).", "Our DFT code, r²SCAN DFPT Γ-point phonons, permittivity and Born charges with their ground state (28 atoms, 36 k-points, further k-points of its own for the field's response): 5.5 min on 4 vCPUs (Intel Xeon 6975P-C).", "Our DFT code, r²SCAN DFPT Γ-point phonons with their ground state (28 atoms, 100 k-points): 2.7 min on 16 vCPUs (AMD EPYC).", "pydefect, finite-size charge corrections, 13 runs: 2 to 3 s each on 4 vCPUs, summing to 31 s.", "Its runs, timed or not, include those on the perfect crystal, and any on an element, but not those behind its hull of competing phases."]}}